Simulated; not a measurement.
{"formula": "Y2Ru5AlSi2", "space_group": "P4/mbm", "property": "Mössbauer parameters", "of": {"nucleus": "99Ru"}, "method": {"name": "r²SCAN", "program": "dft", "known_error": "In our tests its isomer shifts missed 11 measured ones by 0.06 mm/s on average, of a range of 1.9."}, "notes": ["The parameters are for atoms at rest. Velocities are for the γ ray of 89.4 keV. The coupling is eQVzz, for the excited level's tabulated quadrupole moment Q of +231 mb (Stone, IAEA, INDC(NDS)-0833, 2021). A site's number counts its element's sites in the structure's order.", "The isomer shift is against Ru metal, from the density at the nucleus by a straight line that is fitted to the measured shifts of 11 sites. Four of those are complex ions, which we calculated in salts of our own choice. We haven't compared this nucleus's calculated couplings with measured ones."], "caution": "Some of these results are doubtful; see the notes after them.", "structure": {"cell": {"a": 9.921, "c": 3.202}, "sites": [["Y", "4g", 0.1731, 0.6731, 0], ["Ru", "2c", 0, 0.5, 0.5], ["Ru", "8j", 0.0674, 0.2071, 0.5], ["Al", "2a", 0, 0, 0], ["Si", "4g", 0.3723, 0.8723, 0]], "relaxed_in": "r²SCAN", "starting_structure": "a calculated one from the Alexandria database"}, "values": {"sites": {"Ru1": {"isomer_shift_mm_per_s": -0.28, "quadrupole_coupling_mm_per_s": -0.42, "Vzz_1e21_V_per_m2": -5.4, "asymmetry": 0.75, "Vzz_axis": "at right angles to c"}, "Ru2": {"isomer_shift_mm_per_s": -0.41, "quadrupole_coupling_mm_per_s": null}}, "mean_isomer_shift_mm_per_s": -0.39}, "ground_state": {"method": "r²SCAN", "program": "dft", "energy_above_hull_meV_per_atom": 29, "magnetic_order": "none"}, "notes_on_the_results": {"notes": ["At Ru2 the quadrupole coupling comes out as 0.13 mm/s in size. That isn't given as a value, since a coarser mesh of k-points changes it by 0.04 mm/s.", "By Löwdin's projections, Ru1's d orbitals hold 7.57 electrons, and dxy + dx²−y² − (dxz + dyz)/2 − dz² is +0.15, with z along the axis of Vzz. These counts move charge from anions to cations, so they compare only between sites with like neighbours, and to about 0.03 electron. A positive imbalance makes Vzz more positive, but uneven p orbitals, which aren't counted, often outweigh it."]}, "run_times": {"this_property": ["r²SCAN single point with electric field gradients, 2 runs (20 atoms): 15 s (600 k-points) and 16 s (288 k-points) on 16 vCPUs (Intel Xeon).", "r²SCAN single point (20 atoms, 288 k-points): 22 s on 16 vCPUs (Intel Xeon).", "Together these used 14 vCPU-minutes."]}}